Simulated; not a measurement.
{"formula": "U3As4", "space_group": "I-43d", "property": "Bader charges", "method": {"name": "r²SCAN, with Bader's analysis of the density", "program": "our DFT code", "known_error": "In our tests on over 100 crystals, our DFT code's and VASP's mean charges of an element differed by 0.01 e in the median, and by about 0.3 e at most, in perchlorates, where our DFT code's match a calculation with all the electrons."}, "notes": ["A Bader charge is not an oxidation state: in a salt it's usually smaller, and in an alloy it also counts how the atoms share the space.", "Our own script averages the atoms' charges, and gives any maximum of the density on a bond between two like atoms of a non-metal or metalloid to those atoms.", "Electrons between the atoms, as in an electride, count as an atom's unless the density has a maximum there.", "The values leave out spin–orbit coupling.", "The remaining notes are on the crystal's structure and ground state.", "A partly filled 5f shell has several states in r²SCAN, and a calculation can end in one that is up to 0.1 eV per atom above the lowest, with another gap and another ranking of the magnetic orders. In our tests, r²SCAN's volumes for metals with moments on uranium ran from 4% too small to 7% too large.", "DFT can miss strong correlation in the 5f bands of uranium, so the real states at the Fermi level may be quite different.", "r²SCAN can give a metal moments that are too large, or that the real one lacks, and can choose the wrong order."], "caution": "The crystal's structure or ground state is in some doubt; see the notes after the results.", "values": {"mean_charges_e": {"U": 1.65, "As": -1.24}, "mean_basin_volumes_Å3": {"U": 20.7, "As": 24.3}}, "structure": {"cell": {"a": 8.608}, "sites": [["U", "12a", 0.375, 0, 0.25], ["As", "16c", 0.0792, 0.0792, 0.0792]], "relaxed_in": "r²SCAN", "starting_structure": "a calculated one from the Materials Project"}, "ground_state": {"method": "r²SCAN", "program": "our DFT code", "energy_above_hull_meV_per_atom": 0, "magnetic_order": "ferromagnetic"}, "notes_on_the_results": {"notes": ["The remaining notes are on the crystal's structure and ground state.", "The ground state's moments on uranium are the spins alone, without the orbital moments that spin–orbit coupling brings. The real moments on uranium, and their order, may be quite different, and in many such metals they vanish.", "Spin–orbit coupling takes the ground state's density of states at the Fermi level from 0.45 to 0.60 per eV per atom."]}, "run_times": {"this_property": ["Our DFT code, r²SCAN single point with Bader charges (14 atoms, 7×7×7 k-mesh, spin-polarised): 81 s on 16 vCPUs (AMD EPYC)."]}}